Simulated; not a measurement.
{"subject": "Diffusion of one Zn adatom on bare ZrN(100)", "series": ["Adatoms on bare ZrN(100), in which the adatom changes", "Zn adatoms on bare faces of compounds and semiconductors, in which the substrate changes"], "substrate": "The cell has Zr₃₆N₃₆ and one adatom, in 9.71 × 9.71 Å at 90°, and is 22.4 Å high. The slab was cut from the bulk crystal, with 4 atomic layers. The lowest 2 are held at the bulk's places. Its lattice constants are r²SCAN+rVV10's. The clean slab was relaxed in each semilocal method, also from one random shake, which found nothing lower by over 0.02 eV.", "method": {"r²SCAN+rVV10": "Plane-wave PAW in the DFT code, with a cutoff of 510 eV (the middle of a smooth one), 3 × 3 k-points centred on Γ, Gaussian smearing of 0.15 eV extrapolated to zero, and a dipole correction. Spin is collinear, with a free moment. Each site and saddle is converged to 0.03 eV/Å on DFT's own forces, and each saddle's DFT curvature along its path is negative or nearly zero, unless a doubt says otherwise. Forces had an SCF tolerance of 1e-6 eV an atom, which is looser than the default. Each energy had the default, and the program's search for lower electronic states.", "rev-vdW-DF2": "Converged in the same way in the same cell, with a cutoff of 510 eV. Its points began at r²SCAN+rVV10's, and it had no search of its own for other sites or paths.", "RPBE": "Converged in the same way in the same cell, with a cutoff of 510 eV. Its points began at r²SCAN+rVV10's, and it had no search of its own for other sites or paths.", "search": "The learned potential PET-MAD-S v1.6.0, corrected to this case's 14 r²SCAN+rVV10 points, proposed the structures. From 6 unlike places it found 1 site and traced 1 path between sites. Exchange with the surface's atoms isn't covered. Every energy here is DFT's, but which sites a saddle joins, and the stability of each point in other directions, rest on that corrected potential.", "left_out": "The energies have no zero-point or thermal part, and no spin–orbit coupling. The cell is neutral, and the surface has no defects but those named."}, "known_errors": ["Against 87 measured barriers on flat faces, mostly of metals, r²SCAN+rVV10's median error is 26% (0.08 eV), more often too high than too low, which misses our mark of 20%. Between cases that share an adatom or a substrate and differ by over 0.1 eV, it has the right order in 169 of 186 pairs, with a mean error of 47% of the mean difference. The measurements have errors too, and those of different laboratories sometimes differ severalfold. Only 9 of them aren't on metals (Ge(001), Si(001), TiO2(110), graphene), and there the median error is 31% (0.09 eV), or 26% in PBEsol.", "Against 26 measured adsorption energies of metal atoms, nearly all on metals, r²SCAN+rVV10's median error is 26% (0.53 eV; always guessing the measured median gives 15%), and it binds too strongly in 21. That misses our mark of 10%.", "A harder search from other starts, begun on another potential, was made for 19 random cases of this sort (4 slower ones, on the less symmetric faces above all, had not ended, and may do worse). It changed 1 of 18 barriers by over 0.03 eV (+0.12 eV), and 3 more had a value in only one of the searches. Rearranged structures are only met by chance, and it met one over 0.1 eV below the usual search's lowest in 4 of those cases. In one its lowest site was 0.1 eV (3%) lower.", "Thicker or wider slabs of this sort weren't tried with an adatom."], "meanings": "An adsorption energy is from the clean slab and the free atom, and is negative where the atom binds. A barrier for hopping is the highest saddle on the lowest route that was found from the adatom's lowest site to a copy of it, less that site's energy. A structure counts as rearranged, and not as a site, if an atom of the slab has left its place, or if the adatom lies over 2 Å below where it would touch the slab from above (by covalent radii).", "doubts": ["Some of these results are doubtful; see the notes after them."], "energies_eV": {"barrier for hopping, in the easiest direction": {"r²SCAN+rVV10": 0.215, "rev-vdW-DF2": 0.071, "RPBE": 0.029}, "adsorption energy": {"r²SCAN+rVV10": -0.91, "rev-vdW-DF2": -0.519, "RPBE": -0.141}}, "agreement_between_methods": ["The barrier for hopping spans 0.186 eV among these 3 methods, or 177% of their mean size.", "The adsorption energy spans 0.769 eV among these 3 methods, or 147% of their mean size.", "They agree on the sign of each energy that more than one of them gives."], "rates_per_second": {"about": "At 25, 100, 250 and 400 °C, for crossing one copy of that saddle from the site that its barrier counts from, by transition-state theory with no tunnelling or recrossing. Every method takes r²SCAN+rVV10's prefactors, which treat the adatom alone, on a held slab, as a quantum harmonic oscillator. The prefactors haven't been checked against measurements, and an error of 0.1 eV in a barrier changes a rate 49-fold at 25 °C and 5.6-fold at 400 °C.", "hopping, in the easiest direction": {"prefactor": "2.1e12, 2.1e12, 2.1e12, 2.1e12 (from vibrations of 1.8, 1.8 and 3.8 THz at the site, and 1.9 and 3.0 THz across the saddle)", "note": "The barrier is under 3 kT from 25 °C in rev-vdW-DF2 and RPBE. The motion is then no longer by separate hops, and the rate is only a scale.", "r²SCAN+rVV10": "4.8e8, 2.6e9, 1.8e10, 5.1e10", "rev-vdW-DF2": "1.3e11, 2.3e11, 4.3e11, 6.1e11", "RPBE": "6.7e11, 8.4e11, 1.1e12, 1.3e12", "fastest_over_slowest": "1.4e3, 3.3e2, 62, 25"}}, "routes_in_r²SCAN+rVV10": {"barrier for hopping, in the easiest direction": "Routes of this height span the whole plane. On the corrected potential one of them has 1 move, of 3.2 Å, and advances by (-3.2, 0.0) Å."}, "sites_and_saddles_in_r²SCAN+rVV10": {"lowest site": {"nearest_neighbours_A": "1 N at 2.16, 4 Zr at 3.12", "height_over_the_clean_slab's_outermost_atom_A": 2.02, "most_displaced_atom_of_the_slab": "N, by 0.14 Å", "adatom's_Bader_charge_e": -0.37, "adatom's_Hirshfeld_moment_muB": 0.0, "change_in_the_work_function_eV": 1.04, "atoms_around_the_adatom_A": "Zn 0.00 0.00 0.00; N 0.00 0.00 -2.16; Zr -1.63 1.63 -2.10; Zr 1.63 1.63 -2.10; Zr 1.63 -1.63 -2.10; Zr -1.63 -1.63 -2.10; N -3.26 0.00 -2.06; N 3.26 0.00 -2.06; N 0.00 -3.26 -2.06; N 0.00 3.26 -2.06"}, "saddle of the hop": {"energy_over_the_lowest_site_eV": 0.215, "nearest_neighbours_A": "2 N at 2.96, 2 Zr at 2.97", "height_over_the_clean_slab's_outermost_atom_A": 2.41, "most_displaced_atom_of_the_slab": "Zr, by 0.07 Å", "adatom's_Bader_charge_e": -0.32, "adatom's_Hirshfeld_moment_muB": 0.2, "cell's_moment_muB": 0.89, "change_in_the_work_function_eV": 0.71, "adatom's_rough_share_of_the_motion_along_the_path": 0.99, "atoms_around_the_adatom_A": "Zn 0.00 0.00 0.00; N 1.65 0.00 -2.46; N -1.65 0.00 -2.46; Zr 0.00 1.64 -2.48; Zr 0.00 -1.64 -2.48; N 1.62 3.24 -2.42; N -1.62 3.24 -2.42; N 1.62 -3.25 -2.42; N -1.62 -3.25 -2.42"}}, "clean_surface": {"work_function_eV": {"r²SCAN+rVV10": 2.27, "rev-vdW-DF2": 2.72, "RPBE": 2.16}, "top_layer's_d_band_centre_from_the_Fermi_level_eV": {"r²SCAN+rVV10": {"Zr": 1.39}}}, "free_atom": {"moment_muB": {"r²SCAN+rVV10": 0.0, "rev-vdW-DF2": 0.0, "RPBE": 0.0}}, "notes_on_the_results": {"doubts": ["For the lowest site, saddle of the hop and clean slab, the program warned in r²SCAN+rVV10 that some electron density remains in the middle of the vacuum.", "For the lowest site, saddle of the hop and clean slab, the program warned in rev-vdW-DF2 that some electron density remains in the middle of the vacuum.", "For the lowest site, saddle of the hop and clean slab, the program warned in RPBE that some electron density remains in the middle of the vacuum."]}, "run_times": ["r²SCAN+rVV10 relaxation of a clean slab (72 atoms): 314 s on 16 vCPUs (AMD EPYC).", "search for sites and paths on the learned potential PET-MAD-S v1.6.0 (73 atoms): 75 s on 8 vCPUs (Intel Xeon).", "r²SCAN+rVV10 single points that steer the search in the DFT code, 3 runs (73 atoms): 10 to 30 s each on one H100.", "search for sites and paths on the learned potential PET-MAD-S v1.6.0, corrected to the DFT points so far, 3 runs (73 atoms): 98 to 147 s each on 8 vCPUs (AMD EPYC, Intel Xeon).", "r²SCAN+rVV10 points that settle a minimum, and its search for lower states, in the DFT code (73 atoms): 45 s on one H100.", "r²SCAN+rVV10 points that settle a saddle, and its search for lower states, in the DFT code (73 atoms): 109 s on one H100.", "r²SCAN+rVV10 single point of a clean slab, with the search for lower states, in the DFT code (72 atoms): 300 s on 16 vCPUs (AMD EPYC).", "r²SCAN+rVV10 states of a free atom in the DFT code (1 atoms): 29 s on 8 vCPUs (AMD EPYC).", "r²SCAN+rVV10 single points for the adatom's vibrations in the DFT code, 2 runs (73 atoms): 21 to 31 s each on one H100.", "rev-vdW-DF2 relaxation of a clean slab, 2 runs (72 atoms): 18 to 188 s each on 16 vCPUs (AMD EPYC).", "rev-vdW-DF2 single point of a clean slab, with the search for lower states, in the DFT code (72 atoms): 168 s on 16 vCPUs (AMD EPYC).", "rev-vdW-DF2 states of a free atom in the DFT code (1 atoms): 20 s on 8 vCPUs (AMD EPYC).", "rev-vdW-DF2 points that settle a minimum, and its search for lower states, in the DFT code (73 atoms): 53 s on one H100.", "rev-vdW-DF2 points that settle a saddle, and its search for lower states, in the DFT code (73 atoms): 59 s on one H100.", "RPBE relaxation of a clean slab, 2 runs (72 atoms): 15 to 161 s each on 16 vCPUs (AMD EPYC).", "RPBE single point of a clean slab, with the search for lower states, in the DFT code (72 atoms): 232 s on 16 vCPUs (AMD EPYC).", "RPBE states of a free atom in the DFT code (1 atoms): 15 s on 8 vCPUs (AMD EPYC).", "RPBE points that settle a minimum, and its search for lower states, in the DFT code (73 atoms): 61 s on one H100.", "RPBE points that settle a saddle, and its search for lower states, in the DFT code (73 atoms): 61 s on one H100."]}